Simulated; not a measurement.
{"formula": "Sc6WO12", "space_group": "R-3", "property": "point defect", "of": {"defect": "Nb on W's site"}, "method": {"name": "DD-RSH-CAM supercell at one k-point, with the atoms held where r²SCAN left them after a search in PBEsol, and corrected for its size", "program": "VASP 6.6.1, with our DFT code for the band gap and the permittivities, and pydefect 0.10.1 for the correction", "known_error": "Four deep acceptors' levels were 0.4 to 1.2 eV deeper than measured."}, "notes": ["Charges from +3 to −1 were calculated, in a supercell of 114 atoms whose images lie 11.1 Å apart. There, at one mean-value k-point, away from Γ, VASP relaxed 13 defect structures with PBEsol, and then, with r²SCAN, the best at each charge that the defect held. A relaxation stops, often at its first step in the second functional, once it is predicted to gain under 4 meV more in the first or 8 meV in the second, and that gain is counted. One that runs out of steps may have up to 50 meV left. The size correction (after Kumagai and Oba) uses a static permittivity of 23 to 34 by axis.", "Where Nb has a partly filled d or f shell, its levels are less sure, since its structures and spins are r²SCAN's, and a hybrid too can misplace such a shell.", "This Nb has no valence electron left to give once the defect's charge is −1, so at +1 the further holes are on the host's atoms, some of which may have formed a new bond. Only the nearest neighbours are listed, so longer bonds may be left out.", "The remaining notes are on the crystal's structure and ground state.", "In a wide-gap oxide of Ti, V, Nb, Ta, Mo or W, the gap in r²SCAN is typically 0 to 15% below the measured edge of absorption, by our tests."], "caution": "Some of these results are doubtful; see the notes after them.", "values": {"host_band_gap_eV": 5.66, "stable_charges": [1, -1], "further_charges_may_be_stable": true, "transition_levels": [{"charges": "+1/-1", "above_valence_band_eV": 1.66, "below_conduction_band_eV": 4.0}]}, "structure": {"cell": {"a": 9.242, "c": 8.728}, "sites": [["Sc", "18f", 0.0331, 0.2498, 0.639], ["W", "3a", 0, 0, 0], ["O", "18f", 0.0243, 0.1848, 0.8796], ["O", "18f", 0.0242, 0.2169, 0.3945]], "relaxed_in": "r²SCAN", "starting_structure": "a calculated one from the Materials Cloud three-dimensional crystals database, as copied in the data set Massive Atomic Diversity"}, "ground_state": {"method": "r²SCAN", "program": "our DFT code", "energy_above_hull_meV_per_atom": 0, "magnetic_order": "none"}, "notes_on_the_results": {"notes": ["VASP then ran DD-RSH-CAM on three of the defect's structures and on the perfect cell, with the atoms held. Those are the states that were stable in r²SCAN or might become so, and the hybrid hasn't tested any other charge. The valence-band top is the perfect cell's highest level, moved by r²SCAN's step from its k-point to the true top, and the gap of 5.7 eV is DD-RSH-CAM's by our DFT code. These values leave out spin–orbit coupling, which narrows the ground state's gap by 0.07 eV. DD-RSH-CAM's share of exact exchange falls from 100% at short range to 21% at long range, which is the inverse of the crystal's electronic permittivity, and is half way between at 0.3 Å. Where a band edge is made of d levels whose shell isn't full, DD-RSH-CAM's gap can be far too wide: by 1 to 3 eV in the monoxides from MnO to NiO (Liu et al., 2020, J. Phys.: Condens. Matter 32, 015502). In our tests it is 0.7 eV too wide in TiO₂, whose shell is empty, and in LiCoO₂, whose cobalt has no moment, it is 6.5 eV where HSE06 gives 4.2.", "As the Fermi level rises through the gap, the defect's charge goes from +1 to −1. (+1/−1) lies 1.66 eV above the valence-band top and 4.00 eV below the conduction-band bottom. It takes more than one electron at once, but there the charge 0 lies 0.07 eV higher, so near that a negative U isn't shown.", "Counting from the valence-band top, the study from r²SCAN's energies, in HSE06's gap of 4.7 eV, has (+1/0) unsettled at 0.67 eV; (0/−1) at 0.76 eV. That puts (0/−1) 3.89 eV below HSE06's conduction-band bottom. That study's energy at a charge of 0 isn't plain r²SCAN's, whose self-interaction tends to spread a carrier. The trapped hole's energy is taken from its orbital, as calculated in the same structure without that carrier.", "At a charge of −1, it has 6 O at 2.00 Å, where W had 6 O at 1.92 Å. At a charge of +1, it has 6 O at 1.87 to 2.22 Å, where W had 6 O at 1.92 Å, and lies 0.3 Å off the site, and one O atom has moved 1.3 Å off its site.", "At a charge of +1, DD-RSH-CAM leaves a force of 0.9 eV/Å, net of any in the perfect cell, on an atom, so that state might gain up to some tenths of an eV by relaxing. With self-interaction taken out, the study in r²SCAN traps a hole 0.76 eV from the valence-band top, at a charge of 0. Methods can differ by half an eV or more on such a carrier, even on one structure."]}, "run_times": {"this_property": ["Our DFT code, r²SCAN DFPT permittivity and Born charges with their ground state (19 atoms, 54 k-points, further k-points of its own for the field's response): 11 s on 16 vCPUs (AMD EPYC).", "Our DFT code, RPA@r²SCAN dielectric matrix at one q-point with its ground state (19 atoms, 4 k-points, 898 empty bands, 150 eV screening cutoff): 18 s on 16 vCPUs (AMD EPYC).", "Our DFT code, DD-RSH-CAM single point (19 atoms, 3×3×3 k-mesh): 25 s on 16 vCPUs (AMD EPYC).", "Our DFT code, DD-RSH-CAM's screened stand-in single point with band energies (19 atoms, 3×3×3 k-mesh, bands at 6 k-points): 78 s on 16 vCPUs (AMD EPYC).", "Our DFT code, HSE06 single point with band energies (19 atoms, 3×3×3 k-mesh, bands at 6 k-points): 71 s on 16 vCPUs (AMD EPYC).", "Our DFT code, r²SCAN single point with band energies (19 atoms, 100 k-points, bands at 4 k-points): 12 s on 4 vCPUs (AMD EPYC).", "Our DFT code, r²SCAN DFPT Γ-point phonons, permittivity and Born charges with their ground state (19 atoms, 54 k-points, further k-points of its own for the field's response): 31 s on 16 vCPUs (AMD EPYC).", "pydefect, finite-size charge corrections, 19 runs: 2 to 6 s each on 4 vCPUs, summing to 63 s.", "Its runs, timed or not, include those on the perfect crystal, and the semilocal search for the defect's structures."]}}